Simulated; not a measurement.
{"formula": "ZnSeO3", "space_group": "Pbca", "property": "relaxed structure and ground state", "method": {"name": "optB86b-vdW", "program": "VASP 6.6.1", "in_general": "The crystal is relaxed with density functional theory in VASP, a plane-wave PAW code, using optB86b-vdW, a nonlocal van der Waals functional, with spin. DFT starts from a learned potential's guess (PET-MAD or PET-OMat) where that lies near the starting structure, and from the starting structure too where the guess goes far. A few collinear magnetic orders are tried wherever a moment survives, and the relaxation keeps the starting symmetry unless such an order lowers it. All this is at 0 K, for perfectly ordered crystals, without zero-point energy, spin–orbit coupling or a Hubbard U. VASP gives the energies, forces and stresses, and our own optimiser moves the atoms and the cell, with the stress corrected for the finite cutoff."}, "structure": {"cell": {"a": 6.232, "b": 12.068, "c": 7.139}, "sites": [["Zn", "8c", 0.1376, 0.0953, 0.1068], ["Se", "8c", 0.1111, 0.1447, 0.5495], ["O", "8c", 0.0178, 0.5909, 0.1514], ["O", "8c", 0.1533, 0.5675, 0.5397], ["O", "8c", 0.2047, 0.2321, 0.9595]], "relaxed_in": "optB86b-vdW", "starting_structure": "a measured one from the Crystallography Open Database", "before_relaxation": {"space_group": "Pbca", "cell": {"a": 6.225, "b": 11.976, "c": 7.188}, "sites": [["Zn", "8c", 0.1352, 0.0957, 0.1074], ["Se", "8c", 0.1118, 0.1425, 0.5445], ["O", "8c", 0.0154, 0.5932, 0.1518], ["O", "8c", 0.1602, 0.5655, 0.5311], ["O", "8c", 0.202, 0.234, 0.9657]]}}, "values": {"volume_Å3_per_atom": 13.42, "density_g_per_cm3": 4.76, "formation_energy_eV_per_atom": -1.17, "band_gap_eV": 4.03, "least_direct_gap_eV": 4.05, "magnetic_order": "none"}, "measured": ["Measured at an unlisted temperature: a = 6.225 Å, b = 11.976 Å and c = 7.188 Å (Bensch and Günter, Zeitschrift für Kristallographie 174, 291, 1986; COD 9017370). The relaxed volume is 0.2% larger. In the measured cell, the relaxed fractional coordinates put every atom within 0.08 Å of its measured place."], "notes_on_the_results": {"notes": ["Relaxed ZnSeO₃: space group Pbca, 40 atoms in the primitive cell, 13.42 Å³ per atom, 4.76 g/cm³", "Neighbours: Zn has 5 O at 1.98 to 2.17 Å. Se has 3 O (1 at 1.72, 1 at 1.74 and 1 at 1.77 Å) [SeO₃ trigonal pyramid]. O1 has 1 Se at 1.77 Å and 2 Zn at 1.98 and 2.17 Å. O2 has 1 Se at 1.74 Å and 2 Zn at 2.02 and 2.12 Å. O3 has 1 Se at 1.72 Å and 1 Zn at 2.00 Å (Se–O–Zn 116°). The shortest Zn–Zn distance is 3.25 Å.", "Formation energy: −1.170 eV per atom, from hcp Zn (space group P6_3/mmc), trigonal Se (space group P3_121) and O₂ molecules.", "Magnetism: no moments survive from a start with parallel spins.", "Band gap (optB86b-vdW): 4.03 eV, indirect, from a point near k = (0.22, 0, 0.33) to a point near k = (0, 0, 0.24). At their nearest, the two edges' k-points lie 0.24 Å⁻¹ apart. The least direct gap is 4.05 eV, at a point near k = (0.25, 0, 0.33). Here k is in the reciprocal axes of the conventional cell."]}, "run_times": {"this_calculation": ["The learned potential PET-MAD, first guess at the structure, which DFT may not use (40 atoms): 11 s on 4 vCPUs (Intel Xeon).", "VASP, optB86b-vdW single point, 2 runs (40 atoms): 2.9 min (12 k-points, spin-polarised, light settings) and 5.8 min (48 k-points) on 32 vCPUs (Intel Xeon).", "The learned potential PET-OMat, finite-difference Hessian to precondition DFT's relaxation (40 atoms): 17 s on 4 vCPUs (AMD EPYC).", "VASP, optB86b-vdW relaxation (40 atoms, 12 k-points, 4 steps): 8.0 min on 32 vCPUs (AMD EPYC).", "VASP, optB86b-vdW single point with band energies (40 atoms, 18 k-points, bands at 112 k-points): 27 min on 32 vCPUs (AMD EPYC).", "Together these used 23 vCPU-hours."]}}